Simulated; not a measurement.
{"formula": "PoCl", "space_group": "C2/m", "property": "orbital make-up of the electronic states", "method": {"name": "r²SCAN+rVV10, with Löwdin's projections of the states", "program": "our DFT code", "known_error": "In our tests on 61 crystals, our DFT code and VASP agreed within 0.05 eV on a centre and 1 point on a share nine times in ten, but another choice of orbitals often changes a share by 10 to 60% of itself, and typically moves a centre by 0.1 eV, or by 0.3 for an early metal's d and 0.7 for a metal's p."}, "notes": ["Our DFT code projects the states on free atoms' orbitals, made orthogonal by Löwdin's method, and our own script averages over energy, so counts and shares are approximate.", "A shell's centre is the mean energy of the middle 80% of its filled states, over all its element's atoms, and its marks are the means around their 10% and 90% points. Its count includes its share of the bonds, so a formally empty shell has one too.", "Energies are from the valence-band top, and states are counted down to −17 eV. A shell may have gaps between its marks, so its centre is a mean and needn't be a level. Weight in a distant band can pull a mark far out, and the centre too.", "The shares of the highest filled and the lowest empty state are means over any states that are degenerate with them. Those within 0.3 eV can differ, since a flatter band nearby can outweigh that state.", "The rest of the states lies in shells that aren't named, such as most elements' outer s, or in no orbital, as between the atoms.", "These states are calculated without spin–orbit coupling, which would split Po 6p, and could mix or swap the make-up of the band edges.", "The remaining notes are on the crystal's structure and ground state.", "Nearly all the compounds of Po from which the hull is built are copies of like elements' compounds, so a missing competing phase is likelier than usual.", "The ground state's two gaps alone don't show whether spin–orbit coupling has inverted the bands.", "Without spin–orbit coupling, the gap in r²SCAN+rVV10 of a compound of Pb, Bi or Po can be far wider than the real one, as it is in PbTe and Bi₂Te₃."], "structure": {"cell": {"a": 13.65, "b": 4.249, "c": 10.244, "beta": 124.6}, "sites": [["Po", "4i", 0.0702, 0, 0.345], ["Po", "4i", 0.2994, 0, 0.7124], ["Cl", "4i", 0.1084, 0, 0.9453], ["Cl", "4i", 0.363, 0, 0.3198]], "relaxed_in": "r²SCAN+rVV10", "starting_structure": "a guess, made by putting other elements into another crystal's structure, with its cell estimated from like compounds, by learned potentials and a fit to DFT's volumes"}, "values": {"filled_shells": {"Po 6p": {"electrons_per_atom": 3.5, "centre_eV": -2.92, "lower_mark_eV": null, "upper_mark_eV": -0.7}, "Cl 3p": {"electrons_per_atom": 5.5, "centre_eV": -2.41, "lower_mark_eV": -4.4, "upper_mark_eV": -1.0}}, "shares_within_0.3_eV_of_the_valence_band_top_percent": {"Po 6p": 66, "Cl 3p": 30, "the rest": 4}, "shares_within_0.3_eV_of_the_conduction_band_bottom_percent": {"Po 6p": 79, "Cl 3p": 9, "the rest": 11}, "shares_of_the_highest_filled_state_percent": {"Po 6p": 67, "Cl 3p": 29, "the rest": 4}, "shares_of_the_lowest_empty_state_percent": {"Po 6p": 81, "Cl 3p": 8, "the rest": 11}}, "ground_state": {"method": "r²SCAN+rVV10", "program": "our DFT code", "energy_above_hull_meV_per_atom": 19, "magnetic_order": "none"}, "notes_on_the_results": {"notes": ["Part of Po 6p lies far down, among the s bands, which pull its lower mark down to −7.0 eV, so that isn't given as a value."]}, "run_times": {"this_property": ["Our DFT code, r²SCAN+rVV10 single point with density of states (8 atoms, 8×8×8 k-mesh, 14×14×14 k-mesh for the density of states): 2.0 min on 16 vCPUs (Intel Xeon)."]}}